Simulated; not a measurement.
{"formula": "LaPd4As3", "space_group": "P4/mmm", "property": "Bader charges", "method": {"name": "r²SCAN, with Bader's analysis of the density", "program": "our DFT code", "known_error": "In our tests on over 100 crystals, our DFT code's and VASP's mean charges of an element differed by 0.01 e in the median, and by about 0.3 e at most, in perchlorates, where our DFT code's match a calculation with all the electrons."}, "notes": ["Sites are numbered by element in the order of the structure's list, and are given only where an element's atoms differ by 0.05 e or more.", "A Bader charge is not an oxidation state: in a salt it's usually smaller, and in an alloy it also counts how the atoms share the space.", "Our own script averages the atoms' charges, and gives any maximum of the density on a bond between two like atoms of a non-metal or metalloid to those atoms.", "Electrons between the atoms, as in an electride, count as an atom's unless the density has a maximum there."], "values": {"mean_charges_e": {"La": 1.61, "Pd": -0.18, "As": -0.29}, "charges_of_unlike_sites_e": {"As1": 0.03, "As2": -0.45}, "mean_basin_volumes_Å3": {"La": 21.5, "Pd": 18.0, "As": 18.3}}, "structure": {"cell": {"a": 4.271, "c": 8.146}, "sites": [["La", "1a", 0, 0, 0], ["Pd", "4i", 0, 0.5, 0.3245], ["As", "1b", 0, 0, 0.5], ["As", "2h", 0.5, 0.5, 0.1552]], "relaxed_in": "r²SCAN", "starting_structure": "a calculated one from the Alexandria database"}, "ground_state": {"method": "r²SCAN", "program": "our DFT code", "energy_above_hull_meV_per_atom": 63, "magnetic_order": "none"}, "run_times": {"this_property": ["Our DFT code, r²SCAN single point with Bader charges (8 atoms, 576 k-points): 24 s on 4 vCPUs (AMD EPYC)."]}}